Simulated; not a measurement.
{"formula": "BaCdP2O7", "space_group": "P-1", "property": "Seebeck coefficient against doping and temperature", "of": {"carriers": "electrons"}, "method": {"name": "Boltzmann equation at a constant relaxation time, on HSE06's bands with spin–orbit coupling, as our own script fitted them to its levels and r²SCAN's", "program": "The DFT code and BoltzTraP2 26.3.1", "known_error": "In our only tests with gaps over 1 eV in r²SCAN, on three oxides and TiCoSb, whose gaps reach 2.2 eV, it fell short of all 14 measured coefficients, typically by a third."}, "notes": ["BoltzTraP2 interpolated the bands from 222 k-points that symmetry leaves distinct, and misses further points near the edges by about 2 meV.", "Each mass is that of one parabolic band with as many electrons and the same conductivity or Seebeck coefficient.", "The values without an axis are for grains of all orientations side by side. In so low a symmetry the axes are the conductivity's principal ones, which are found anew at each doping and temperature.", "While one sign of carrier conducts, the coefficient depends on how the relaxation time changes with energy, and not on its length. The second set of values has scattering in proportion to the density of states, which in doped crystals missed measurements by more, nearly always falling short, and sometimes had the wrong sign.", "The highest power factor is sought among the dopings of 10¹⁷ to 10²¹ per cm³ that give the coefficient the carriers' own sign, and leave the Fermi level within 0.5 eV of the gap.", "Doping only moves the Fermi level in the static crystal's bands, which is crude at 10²¹ per cm³. Phonon drag and polarons are left out, and whether the crystal can be so doped or so heated isn't calculated.", "The remaining notes are on the crystal's structure and ground state.", "The gap in r²SCAN is typically 20 to 30% too narrow, by our tests."], "caution": "Some of these results are doubtful; see the notes after them.", "values": {"net_doping_per_cm3": [1e+18, 1e+19, 1e+20, 1e+21], "seebeck_coefficient_microvolt_per_K": {"300 K": [-419, -227, -77, null], "600 K": [-511, -315, -139, null], "900 K": [-567, -370, -184, null]}, "seebeck_coefficient_with_scattering_by_density_of_states_microvolt_per_K": {"300 K": [-367, -181, -48, null], "600 K": [-458, -263, -93, null], "900 K": [-510, -313, -132, null]}, "seebeck_coefficient_by_axis_microvolt_per_K": {"best conducting": {"300 K": [-420, -229, -79, null], "600 K": [-515, -319, -144, null], "900 K": [-573, -376, -191, null]}, "second": {"300 K": [-419, -228, -79, null], "600 K": [-513, -318, -142, null], "900 K": [-571, -374, -189, null]}, "third": {"300 K": [-414, -223, -71, null], "600 K": [-499, -303, -122, null], "900 K": [-543, -345, -154, null]}}, "conductivity_over_relaxation_time_1e18_per_ohm_m_s": {"300 K": [0.052, 0.51, 4.9, null], "600 K": [0.049, 0.49, 4.7, null], "900 K": [0.047, 0.47, 4.5, null]}, "conductivity_over_relaxation_time_by_axis_1e18_per_ohm_m_s": {"best conducting": {"300 K": [0.069, 0.69, 6.7, null], "600 K": [0.067, 0.67, 6.6, null], "900 K": [0.066, 0.66, 6.4, null]}, "second": {"300 K": [0.053, 0.53, 5.1, null], "600 K": [0.052, 0.52, 5.0, null], "900 K": [0.05, 0.5, 4.9, null]}, "third": {"300 K": [0.032, 0.32, 2.8, null], "600 K": [0.029, 0.29, 2.6, null], "900 K": [0.025, 0.25, 2.3, null]}}, "fermi_level_above_the_conduction_band_bottom_eV": {"300 K": [-0.06, 0.01, 0.13, null], "600 K": [-0.18, -0.05, 0.11, null], "900 K": [-0.32, -0.13, 0.08, null]}, "conductivity_mass_in_electron_masses": {"300 K": [0.55, 0.55, 0.58, null], "600 K": [0.57, 0.57, 0.6, null], "900 K": [0.6, 0.6, 0.62, null]}, "seebeck_mass_in_electron_masses": {"300 K": [0.56, 0.56, 0.58, null], "600 K": [0.57, 0.58, 0.59, null], "900 K": [0.59, 0.59, 0.6, null]}, "highest_power_factor_over_relaxation_time_1e10_W_per_m_K2_s": {"300 K": 3.2, "600 K": 9.1, "900 K": 16}, "doping_at_that_power_factor_per_cm3": {"300 K": 4e+19, "600 K": 1e+20, "900 K": 2e+20}, "seebeck_coefficient_at_that_power_factor_microvolt_per_K": {"300 K": -130, "600 K": -132, "900 K": -137}, "gap_of_these_bands_eV": 5.7}, "structure": {"cell": {"a": 5.667, "b": 7.049, "c": 7.655, "alpha": 78.61, "beta": 89.62, "gamma": 86.54}, "sites": [["Ba", "2i", 0.2352, 0.2356, 0.4365], ["Cd", "2i", 0.2116, 0.3471, 0.9008], ["P", "2i", 0.2797, 0.8337, 0.9052], ["P", "2i", 0.2811, 0.7315, 0.2991], ["O", "2i", 0.0657, 0.6082, 0.3141], ["O", "2i", 0.0893, 0.689, 0.892], ["O", "2i", 0.2308, 0.0313, 0.7904], ["O", "2i", 0.2674, 0.8735, 0.1068], ["O", "2i", 0.2739, 0.8584, 0.4371], ["O", "2i", 0.4755, 0.26, 0.1183], ["O", "2i", 0.4913, 0.3972, 0.6906]], "relaxed_in": "r²SCAN", "starting_structure": "a measured one from the Crystallography Open Database"}, "ground_state": {"method": "r²SCAN", "program": "dft", "energy_above_hull_meV_per_atom": 0, "magnetic_order": "none"}, "notes_on_the_results": {"notes": ["The bands are r²SCAN's, corrected by a fit to HSE06's own levels at 40 k-points. Near the edges the fit misses a point that is left out of it by about 1 meV, on average.", "The bands have a gap of 5.70 eV, against a gap of 4.54 eV in r²SCAN with spin–orbit coupling.", "Within 0.3 eV of their bottom, the conduction bands have minima at Γ (one valley).", "A null Seebeck coefficient at one doping is where the Fermi level would lie over 0.5 eV beyond the gap, which wasn't calculated."]}, "run_times": {"this_property": ["r²SCAN+SOC single point with band energies, 6 runs (22 atoms, 36 k-points): from 19 s (bands at 4 k-points) to 1.7 min (bands at 71 k-points) on 16 vCPUs, summing to 4.3 min.", "Gaussian-process model of a hybrid's correction to the bands, 3 runs: 2 s each on 4 vCPUs (Intel Xeon), summing to 6 s.", "HSE06+SOC single point with band energies, 3 runs (22 atoms, 18 k-points, light settings): from 70 s (bands at 9 k-points) to 87 s (bands at 12 k-points) on 32 vCPUs (AMD EPYC), summing to 3.8 min.", "BoltzTraP2, band interpolation and Boltzmann transport (22 atoms, 13 bands, 222 irreducible k-points): 7 s on 4 vCPUs (Intel Xeon).", "BoltzTraP2, band interpolation and search for valleys (22 atoms, 13 bands, 222 irreducible k-points): 3 s on 4 vCPUs (Intel Xeon).", "Together these used 3.2 vCPU-hours."]}}